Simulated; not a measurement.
{"formula": "TiW", "space_group": "Amm2", "property": "Raman spectrum", "method": {"name": "harmonic modes at Γ, from force constants by perturbation theory in r²SCAN", "program": "The DFT code, with our own scripts for the modes and their symmetries", "known_error": "In our tests on 8 metals, half of 23 measured Raman lines were met within 2.1%, but three were 13 to 15% off."}, "notes": ["The lines' areas aren't calculated.", "The k-points can move a metal's low modes far: in our tests a denser mesh raised one by half in one metal, and made a large imaginary one real in another.", "The values leave out spin–orbit coupling."], "caution": "Some of these results are doubtful; see the notes after them.", "structure": {"cell": {"a": 4.477, "b": 6.385, "c": 8.997}, "sites": [["Ti", "2a", 0, 0, 0], ["Ti", "2b", 0.5, 0, 0.2334], ["Ti", "4d", 0, 0.2336, 0.7402], ["W", "2a", 0, 0, 0.4856], ["W", "2b", 0.5, 0, 0.7443], ["W", "4e", 0.5, 0.2465, 0.4894]], "relaxed_in": "r²SCAN", "starting_structure": "a calculated one from the Open Quantum Materials Database"}, "values": {"lines_allowed_by_symmetry": 21, "strongest_line_cm-1": null, "strongest_line_percent_of_area": null, "strongest_line_efficiency_1e-9_per_cm_per_sr": null, "total_efficiency_1e-9_per_cm_per_sr": null, "lines": [{"frequency_cm-1": 128, "symmetry": "B1", "kinetic_energy_and_motion": "W 74%, Ti 26%"}, {"frequency_cm-1": 129, "symmetry": "A2", "kinetic_energy_and_motion": "W 100%"}, {"frequency_cm-1": 130, "symmetry": "B2", "kinetic_energy_and_motion": "W 96%"}, {"frequency_cm-1": 131, "symmetry": "A1", "kinetic_energy_and_motion": "W 85%"}, {"frequency_cm-1": 138, "symmetry": "B1", "kinetic_energy_and_motion": "W 90%"}, {"frequency_cm-1": 142, "symmetry": "B2", "kinetic_energy_and_motion": "W 83%, Ti 17%"}, {"frequency_cm-1": 143, "symmetry": "A1", "kinetic_energy_and_motion": "W 91%"}, {"frequency_cm-1": 149, "symmetry": "B2", "kinetic_energy_and_motion": "W 97%"}, {"frequency_cm-1": 165, "symmetry": "A1", "kinetic_energy_and_motion": "W 99%"}, {"frequency_cm-1": 178, "symmetry": "A1", "kinetic_energy_and_motion": "Ti 86%"}, {"frequency_cm-1": 179, "symmetry": "B1", "kinetic_energy_and_motion": "Ti 74%, W 26%"}, {"frequency_cm-1": 190, "symmetry": "B2", "kinetic_energy_and_motion": "Ti 73%, W 27%"}, {"frequency_cm-1": 193, "symmetry": "A2", "kinetic_energy_and_motion": "Ti 100%"}, {"frequency_cm-1": 211, "symmetry": "B1", "kinetic_energy_and_motion": "Ti 77%, W 23%"}, {"frequency_cm-1": 227, "symmetry": "B2", "kinetic_energy_and_motion": "Ti 86%"}, {"frequency_cm-1": 231, "symmetry": "A1", "kinetic_energy_and_motion": "Ti 84%, W 16%"}, {"frequency_cm-1": 248, "symmetry": "A1", "kinetic_energy_and_motion": "Ti 86%"}, {"frequency_cm-1": 260, "symmetry": "B1", "kinetic_energy_and_motion": "Ti 92%"}, {"frequency_cm-1": 265, "symmetry": "B2", "kinetic_energy_and_motion": "Ti 97%"}, {"frequency_cm-1": 285, "symmetry": "B2", "kinetic_energy_and_motion": "Ti 98%"}, {"frequency_cm-1": 290, "symmetry": "A1", "kinetic_energy_and_motion": "Ti 99%"}], "optical_modes_by_where_symmetry_allows_them": {"Raman": "2A2", "Raman and infrared": "7A1 + 5B1 + 7B2"}}, "ground_state": {"method": "r²SCAN", "program": "dft", "energy_above_hull_meV_per_atom": 45, "magnetic_order": "none"}, "notes_on_the_results": {"notes": ["In r²SCAN the crystal has no gap, so any laser would be in resonance.", "A separate calculation of its harmonic spectrum, by frozen waves, found no imaginary mode at its own wavevectors."]}, "run_times": {"this_property": ["r²SCAN DFPT Γ-point phonons with their ground state (8 atoms, 672 k-points): 14 min on 16 vCPUs (Intel Xeon)."]}}